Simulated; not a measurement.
{"formula": "K3NaOs2O9", "space_group": "P6_3/mmc", "property": "Bader charges", "method": {"name": "r²SCAN, with Bader's analysis of the density", "program": "our DFT code", "known_error": "In our tests on over 100 crystals, our DFT code's and VASP's mean charges of an element differed by 0.01 e in the median, and by about 0.3 e at most, in perchlorates, where our DFT code's match a calculation with all the electrons."}, "notes": ["Sites are numbered by element in the order of the structure's list, and are given only where an element's atoms differ by 0.05 e or more.", "A Bader charge is not an oxidation state: in a salt it's usually smaller, and in an alloy it also counts how the atoms share the space.", "Our own script averages the atoms' charges, and gives any maximum of the density on a bond between two like atoms of a non-metal or metalloid to those atoms.", "Electrons between the atoms, as in an electride, count as an atom's unless the density has a maximum there.", "The values leave out spin–orbit coupling.", "The remaining notes are on the crystal's structure and ground state.", "Without a U, r²SCAN can turn an insulating oxide or halide with moments into a metal.", "The magnetic orders were compared without spin–orbit coupling, which is strong on Os, and can change which is lowest.", "r²SCAN can give a metal moments that are too large, or that the real one lacks, and can choose the wrong order."], "caution": "The crystal's structure or ground state is in some doubt; see the notes after the results.", "structure": {"cell": {"a": 5.971, "c": 14.316}, "sites": [["K", "2b", 0, 0, 0.25], ["K", "4f", "1/3", "2/3", 0.1061], ["Na", "2a", 0, 0, 0], ["Os", "4f", "1/3", "2/3", 0.6496], ["O", "6h", 0.531, 0.062, 0.25], ["O", "12k", 0.1814, 0.3628, 0.5912]], "relaxed_in": "r²SCAN", "starting_structure": "a measured one from the Crystallography Open Database"}, "values": {"mean_charges_e": {"K": 0.89, "Na": 0.89, "Os": 2.7, "O": -0.99}, "charges_of_unlike_sites_e": {"O1": -1.08, "O2": -0.95}, "mean_basin_volumes_Å3": {"K": 19.0, "Na": 7.5, "Os": 9.6, "O": 15.2}}, "ground_state": {"method": "r²SCAN", "program": "our DFT code", "energy_above_hull_meV_per_atom": 0, "magnetic_order": "antiferromagnetic", "kind_of_order_is_decided_in_this_method": false}, "notes_on_the_results": {"notes": ["The remaining notes are on the crystal's structure and ground state.", "The magnetic order is undecided, since the lowest states are too close to rank with confidence.", "In its magnetic order, a distortion strains the crystal by up to 0.5% and shifts atoms by up to 0.09 Å, which is averaged out in the structure that is given.", "Spin–orbit coupling takes the ground state's density of states at the Fermi level from 0.13 to 0.21 per eV per atom."]}, "run_times": {"this_property": ["Our DFT code, r²SCAN single point with Bader charges (60 atoms, 200 k-points, spin-polarised): 10 min on 16 vCPUs (AMD EPYC)."]}}